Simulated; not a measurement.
{"formula": "Cu3SbSe3", "space_group": "Pnma", "property": "point defect", "of": {"defect": "interstitial H"}, "method": {"name": "DD-RSH-CAM supercell at one k-point, with the atoms held where r²SCAN left them after a search in PBEsol, and corrected for its size", "program": "VASP 6.6.1, with our DFT code for the band gap and the permittivities, and pydefect 0.10.1 for the correction", "known_error": "Hydrogen's levels were 0.13 eV from measured ones on average in eight semiconductors."}, "notes": ["Charges from +1 to −1 were calculated, in a supercell of 56 atoms whose images lie 10.5 Å apart. There, at one mean-value k-point, away from Γ, VASP relaxed 13 defect structures with PBEsol, and then, with r²SCAN, the best at each charge that the defect held. A relaxation stops, often at its first step in the second functional, once it is predicted to gain under 4 meV more in the first or 8 meV in the second, and that gain is counted. One that runs out of steps may have up to 50 meV left. The size correction (after Kumagai and Oba) uses a static permittivity of 12.2 to 18.9 by axis.", "Only its likeliest places were calculated, so a lower one may have been missed. Only the nearest neighbours are listed, so longer bonds may be left out.", "The remaining notes are on the crystal's structure and ground state.", "r²SCAN puts Cu's and Ag's filled d levels too high, so such a compound's gap is typically 0.6 to 1.1 eV too narrow, and can close."], "caution": "Some of these results are doubtful; see the notes after them.", "structure": {"cell": {"a": 8.017, "b": 10.604, "c": 6.829}, "sites": [["Cu", "4c", 0.209, 0.25, 0.0532], ["Cu", "8d", 0.1034, 0.0508, 0.2269], ["Sb", "4c", 0.2472, 0.25, 0.6165], ["Se", "4c", 0.0089, 0.25, 0.3555], ["Se", "8d", 0.1576, 0.0598, 0.8449]], "relaxed_in": "r²SCAN", "starting_structure": "a measured one from the Crystallography Open Database"}, "values": {"host_band_gap_eV": 1.58, "stable_charges": [1, -1], "transition_levels": [{"charges": "+1/-1", "above_valence_band_eV": 0.6, "below_conduction_band_eV": 0.99}]}, "ground_state": {"method": "r²SCAN", "program": "our DFT code", "energy_above_hull_meV_per_atom": 31, "magnetic_order": "none"}, "notes_on_the_results": {"notes": ["VASP then ran DD-RSH-CAM on two of the defect's structures and on the perfect cell, with the atoms held. Those are the states that were stable in r²SCAN or might become so, and the hybrid hasn't tested any other charge. The valence-band top is the perfect cell's highest level, moved by r²SCAN's step from its k-point to the true top, and the gap of 1.6 eV is DD-RSH-CAM's by our DFT code. These values leave out spin–orbit coupling, which narrows the ground state's gap by 0.03 eV. DD-RSH-CAM's share of exact exchange falls from 100% at short range to 8% at long range, which is the inverse of the crystal's electronic permittivity, and is half way between at 0.4 Å. In our tests DD-RSH-CAM gives Cu₂O its measured gap, but makes those of CuCl, CuBr and CuI 0.5 to 0.8 eV too wide.", "As the Fermi level rises through the gap, the defect's charge goes from +1 to −1. (+1/−1) lies 0.60 eV above the valence-band top and 0.99 eV below the conduction-band bottom. It takes more than one electron at once (negative U), and there the charge 0 lies 0.57 eV higher by a hydrogen-like estimate.", "Counting from the valence-band top, the study from r²SCAN's energies, in HSE06's gap of 1.3 eV, has (+1/−1) at 0.55 eV. That puts (+1/−1) 0.76 eV below HSE06's conduction-band bottom.", "At a charge of +1, it has 1 Se at 1.53 Å and 1 Cu at 1.83 Å. At a charge of −1, it has 1 Sb at 1.79 Å.", "At a charge of +1, DD-RSH-CAM leaves a force of 0.7 eV/Å, net of any in the perfect cell, on an atom, so that state might gain up to some tenths of an eV by relaxing."]}, "run_times": {"this_property": ["Our DFT code, r²SCAN DFPT permittivity and Born charges with their ground state (28 atoms, 54 k-points, further k-points of its own for the field's response): 4.5 min on 16 vCPUs (AMD EPYC).", "Our DFT code, RPA@r²SCAN dielectric matrix at one q-point with its ground state (28 atoms, 2 k-points, 2,422 empty bands, 100 eV screening cutoff): 1.7 min on 16 vCPUs (AMD EPYC).", "Our DFT code, DD-RSH-CAM single point (28 atoms, 36 k-points): 19 min on 32 vCPUs (Intel Xeon).", "Our DFT code, DD-RSH-CAM's screened stand-in single point with band energies (28 atoms, 36 k-points, bands at 4 k-points): 12 min on 32 vCPUs (AMD EPYC).", "Our DFT code, HSE06 single point with band energies (28 atoms, 36 k-points, bands at 4 k-points): 9.9 min on 32 vCPUs (AMD EPYC).", "Our DFT code, r²SCAN single point with band energies (28 atoms, 54 k-points, bands at 4 k-points): 16 s on 16 vCPUs (AMD EPYC).", "Our DFT code, r²SCAN DFPT Γ-point phonons, permittivity and Born charges with their ground state (28 atoms, 54 k-points, further k-points of its own for the field's response): 7.7 min on 16 vCPUs (AMD EPYC).", "pydefect, finite-size charge corrections, 15 runs: 2 to 3 s each on 4 vCPUs (Intel Xeon), summing to 37 s.", "Its runs, timed or not, include those on the perfect crystal, and the semilocal search for the defect's structures."]}}